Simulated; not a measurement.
{"formula": "MgPd2ZnGa", "space_group": "P2_1/m", "property": "electric field gradients and quadrupole couplings", "method": {"name": "r²SCAN", "program": "our DFT code", "known_error": "In our tests on 74 crystals, 83 quadrupole couplings of various elements lay typically 10% from the measured ones, and within 25% four times in five, though small ones can be far off."}, "notes": ["The gradients are for atoms at rest. Vzz is the tensor's principal value of largest size. A coupling is the size of eQVzz/h, for the isotope's tabulated quadrupole moment Q (Stone, IAEA, INDC(NDS)-0833, 2021). A site's number counts its element's sites in the structure's order."], "caution": "Some of these results are doubtful; see the notes after them.", "values": {"sites": {"Mg": {"Vzz_1e21_V_per_m2": 1.8, "asymmetry": 0.36, "isotope": "25Mg", "quadrupole_coupling_size_MHz": 8.64, "highest_NQR_line_MHz": 2.53}, "Pd1": {"Vzz_1e21_V_per_m2": -5.16, "asymmetry": 0.1, "isotope": "105Pd", "quadrupole_coupling_size_MHz": 82.3, "highest_NQR_line_MHz": 24.6}, "Pd2": {"Vzz_1e21_V_per_m2": -4.83, "asymmetry": 0.14, "isotope": "105Pd", "quadrupole_coupling_size_MHz": 77.1, "highest_NQR_line_MHz": 23.0}, "Zn": {"Vzz_1e21_V_per_m2": -1.92, "asymmetry": 0.19, "isotope": "67Zn", "quadrupole_coupling_size_MHz": 5.67, "highest_NQR_line_MHz": 1.69}, "Ga": {"Vzz_1e21_V_per_m2": -3.91, "asymmetry": 0.22, "Vzz_axis": "at 31° to its shortest bond (to Zn)", "isotope": "69Ga", "quadrupole_coupling_size_MHz": 16.2, "highest_NQR_line_MHz": 8.16}}}, "structure": {"cell": {"a": 5.832, "b": 4.055, "c": 6.382, "beta": 96.19}, "sites": [["Mg", "2e", 0.2476, 0.25, 0.2393], ["Pd", "2e", 0.0375, 0.25, 0.822], ["Pd", "2e", 0.4711, 0.25, 0.6639], ["Zn", "2e", 0.6724, 0.25, 0.0503], ["Ga", "2e", 0.8152, 0.25, 0.4405]], "relaxed_in": "r²SCAN", "starting_structure": "a calculated one from the Alexandria database"}, "ground_state": {"method": "r²SCAN", "program": "our DFT code", "energy_above_hull_meV_per_atom": 40, "magnetic_order": "none"}, "notes_on_the_results": {"notes": ["By Löwdin's projections, Ga's p orbital along the axis of Vzz holds 1.02 electrons, and the two across it 0.84 each on average. These counts move charge from anions to cations, so they compare only between sites with like neighbours, and to about 0.03 electron. In our tests an imbalance of under 0.2 electron followed the gradient poorly.", "The gradient at Pd1 and Pd2 is what is left of large parts that cancel. In our repeats of gradients over 0.3 × 10²¹ V/m² that passed our other checks, our DFT code's and VASP's sizes differed by over a quarter at 3 of 36 sites of Pd and 12 of 55 of Pt.", "At Mg, Pd1, Pd2 and Zn, a coarser mesh of k-points may change the gradient by up to a quarter, or by 0.04 × 10²¹ V/m² where it is small."]}, "run_times": {"this_property": ["Our DFT code, r²SCAN single point with electric field gradients, 2 runs (10 atoms): 26 s (1,210 k-points) and 53 s (2,520 k-points) on 16 vCPUs (AMD EPYC).", "Our DFT code, r²SCAN single point (10 atoms, 576 k-points): 21 s on 16 vCPUs (AMD EPYC).", "Together these used 27 vCPU-minutes."]}}